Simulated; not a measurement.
{"formula": "Ga2P3O9F3", "space_group": "P6_3/m", "property": "band gap under pressure", "method": {"name": "r²SCAN, from cells of slightly less and more volume with the shape and atoms relaxed, at 0 K", "program": "dft", "known_error": "In our tests of r²SCAN on nine mostly stiff crystals without moments, the gap's dE/d ln V was on average 1.0 eV from the measured one and its dE/dP 7 meV per GPa, though a soft crystal's error per GPa can be many times that."}, "notes": ["The remaining notes are on the crystal's structure and ground state.", "The gap in r²SCAN is typically 20 to 30% too narrow, by our tests."], "structure": {"cell": {"a": 8.246, "c": 7.247}, "sites": [["Ga", "4f", "1/3", "2/3", 0.0495], ["P", "6h", 0.3742, 0.0435, 0.25], ["O", "6h", 0.1381, 0.5226, 0.25], ["O", "12i", 0.1533, 0.7039, 0.5744], ["F", "6h", 0.0253, 0.1893, 0.25]], "relaxed_in": "r²SCAN", "starting_structure": "a guess, made by putting other elements into another crystal's structure, and relaxing or resizing it with learned potentials"}, "values": {"gap_slope_with_pressure_meV_per_GPa": 52.6, "gap_slope_with_log_volume_eV": -1.58, "least_direct_gap_slope_with_log_volume_eV": -2.19, "hydrostatic_bulk_modulus_GPa": 30.1}, "ground_state": {"method": "r²SCAN", "program": "dft", "energy_above_hull_meV_per_atom": 0, "band_gap_eV": 5.93, "magnetic_order": "none"}, "notes_on_the_results": {"notes": ["With 2% less and more volume (steps of 0.02 in ln V), and the shape and atoms relaxed, the pressure changes by +0.61 and −0.60 GPa, which is a bulk modulus of 30.1 GPa. Each 1% of volume changes a by 0.45% and c by 0.10%.", "The r²SCAN gap changes by +29 meV when squeezed and by −34 meV when stretched, so dE/d ln V is −1.58 eV and dE/dP is 52.6 meV per GPa.", "The least direct gap changes by +40 meV when squeezed and by −48 meV when stretched, so its dE/d ln V is −2.19 eV and its dE/dP is 72.9 meV per GPa."]}, "run_times": {"this_property": ["r²SCAN relaxation in a fixed cell, 5 runs (34 atoms, 5×5×5 k-mesh): from 12 s (2 steps) to 23 s (7 steps) on 16 vCPUs (AMD EPYC), summing to 87 s.", "r²SCAN single point with band energies, 3 runs (34 atoms, 36 k-points, bands at 23 k-points): 10 to 12 s each on 16 vCPUs (AMD EPYC), summing to 32 s.", "Together these used 32 vCPU-minutes."]}}